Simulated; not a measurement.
{"formula": "SrEr2S4", "space_group": "Pnma", "property": "surface energy and band edges", "of": {"face": "(1 0 1)", "terminations": ["S, with Er at 1.85 Å beneath it as cut", "S, with S at 0.46 Å, Er at 0.54 Å, S at 0.78 Å and S at 1.29 Å beneath it as cut"]}, "method": {"name": "r²SCAN on a slab", "program": "our DFT code"}, "notes": ["The cut isn't flat, but goes round some atoms.", "The cut breaks 10.9 Sr–S (3.07 to 3.29 Å) and 5.4 Er–S (2.69 to 2.73 Å) bonds per nm², for the two new faces together.", "The slab's two sides differ, so its energy and stress are their means, and any pair of numbers is in the order of the terminations.", "The slab is bare and stoichiometric. A learned potential (PET-OMat) chose its cut and starting positions, from which r²SCAN relaxed it, with its middle held.", "The remaining notes are on the crystal's structure and ground state.", "Er is calculated as trivalent, with its 4f electrons held in the core, so their moment and levels are left out. Its PAW file is pslibrary's, regenerated with an added f projector that was set by agreement with VASP.", "The gap in r²SCAN is usually too narrow, but the 4f levels that are left out, above all Pr's and Tb's, can really lie inside a wide gap, and make the real one narrower still."], "caution": "Some of these results are doubtful; see the notes after them.", "structure": {"cell": {"a": 11.975, "b": 3.95, "c": 14.222}, "sites": [["Sr", "4c", 0.2412, 0.25, 0.1627], ["Er", "4c", 0.0649, 0.25, 0.3895], ["Er", "4c", 0.0819, 0.25, 0.8999], ["S", "4c", 0.0867, 0.25, 0.5773], ["S", "4c", 0.2941, 0.25, 0.8288], ["S", "4c", 0.3722, 0.25, 0.5276], ["S", "4c", 0.475, 0.25, 0.2841]], "relaxed_in": "r²SCAN", "starting_structure": "a calculated one from the Materials Project", "slab": {"atoms": 84, "thickness_A": 27.5, "surface_cell": {"a": 3.95, "b": 18.59, "gamma": 90.0}}}, "values": {"mean_surface_energy_J_per_m2": null, "ionisation_energy_eV": null, "electron_affinity_eV": null}, "ground_state": {"method": "r²SCAN", "program": "our DFT code", "energy_above_hull_meV_per_atom": 0, "magnetic_order_without_4f_moments": "none"}, "notes_on_the_results": {"notes": ["More than 3.5 Å below the face, neighbouring atoms move 0.6 Å against each other as the slab relaxes, so it may no longer be a piece of this crystal. So its figures are unreliable, and none is given as a value."], "on_the_method": {"known_error": "None applies, since it gives no value."}}, "run_times": {"this_property": ["The learned potential PET-OMat, first guess at the structure, which DFT may not use (28 atoms): 12 s on 4 vCPUs (Intel Xeon).", "The learned potential PET-OMat, screening and relaxations of candidate slabs, 3 runs (at most 128 atoms): from 45 s (1 face) to 7.2 min (13 faces) on 16 vCPUs (AMD EPYC), summing to 10 min.", "Our DFT code, r²SCAN relaxation in a fixed cell, 6 runs (cell with vacuum): from 23 s (28 atoms, 10 k-points, 5 steps) to 1.7 min (84 atoms, 5 k-points, 7 steps) on 16 vCPUs (AMD EPYC), summing to 5.3 min.", "Our DFT code, r²SCAN single point, 7 runs (28 atoms): from 35 s (4 k-points, cell with vacuum) to 67 s (12 k-points, cell with vacuum) on 4 vCPUs (AMD EPYC), summing to 5.6 min.", "Our DFT code, r²SCAN single point, 5 runs (12 k-points, cell with vacuum): from 30 s (56 atoms) to 1.8 min (84 atoms) on 16 vCPUs (AMD EPYC), summing to 5.8 min.", "Our DFT code, r²SCAN single point with band energies, 3 runs (12 k-points, cell with vacuum): from 76 s (56 atoms, bands at 21 k-points) to 3.2 min (84 atoms, bands at 15 k-points) on 16 vCPUs (AMD EPYC), summing to 5.9 min.", "Our DFT code, r²SCAN single point with band energies (28 atoms, 12 k-points, bands at 1 k-point): 19 s on 4 vCPUs (AMD EPYC).", "Our DFT code, HSE06 single point (28 atoms, 12 k-points): 2.0 min on 32 vCPUs (AMD EPYC).", "Our DFT code, HSE06 single point, 2 runs (28 atoms, cell with vacuum): 3.5 min (4 k-points) and 9.4 min (8 k-points) on 16 vCPUs (AMD EPYC).", "Together these used 12 vCPU-hours.", "These runs were for 3 cuts of its faces together."]}}